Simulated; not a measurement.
{"formula": "BiSbTe3", "space_group": "R3m", "property": "point defect", "of": {"defect": "Te vacancy", "site": ["Te", "3a", 0, 0, 0.8181]}, "method": {"name": "HSE06 supercell at one k-point, with the atoms held where r²SCAN+rVV10 left them after a search in PBEsol, and corrected for its size", "program": "VASP 6.6.1, with our DFT code for the band gap and the permittivities, and pydefect 0.10.1 for the correction", "known_error": "Seven anion vacancies' levels were 0.5 eV from measured ones on average."}, "notes": ["The remaining notes are on the crystal's structure and ground state.", "Without spin–orbit coupling, the gap in r²SCAN+rVV10 of a compound of Pb, Bi or Po can be far wider than the real one, as it is in PbTe and Bi₂Te₃.", "With spin–orbit coupling a gap in r²SCAN+rVV10 is usually too narrow, so it needn't be nearer the real one than the gap without."], "caution": "Some of these results are doubtful; see the notes after them.", "structure": {"cell": {"a": 4.338, "c": 31.251}, "sites": [["Bi", "3a", 0, 0, 0], ["Sb", "3a", 0, 0, 0.2046], ["Te", "3a", 0, 0, 0.3893], ["Te", "3a", 0, 0, 0.6006], ["Te", "3a", 0, 0, 0.8181]], "relaxed_in": "r²SCAN+rVV10", "starting_structure": "a calculated one from the Materials Project"}, "values": {"host_band_gap_eV": 0.64, "stable_charges": null, "transition_levels": [{"charges": "+2/0", "above_valence_band_eV": null, "below_conduction_band_eV": null}]}, "ground_state": {"method": "r²SCAN+rVV10", "program": "our DFT code", "energy_above_hull_meV_per_atom": 2, "magnetic_order": "none"}, "notes_on_the_results": {"notes": ["Charges from +2 to 0 were calculated, in a supercell of 50 atoms whose images lie 11.5 Å apart. There, at one mean-value k-point, away from Γ, VASP relaxed nine defect structures with PBEsol, and then, with r²SCAN+rVV10, the best at each charge that the defect held. A relaxation stops, often at its first step in the second functional, once it is predicted to gain under 4 meV more in the first or 8 meV in the second, and that gain is counted. One that runs out of steps may have up to 50 meV left. The size correction (after Kumagai and Oba) uses a static permittivity of 23 to 150 by axis, from our DFT code's perturbation theory with r²SCAN. That functional gives this crystal a direct gap of only 0.51 eV, so the permittivity is a rough one, from a coarse k-mesh that avoids the points of high symmetry. Of three sites it is on the one that is lowest at a charge of +2, by 0.12 and 0.39 eV in PBEsol. Its other charges were started only there, and on another site its levels may differ.", "VASP then ran HSE06 on two of the defect's structures and on the perfect cell, with the atoms held. Those are the states that were stable in r²SCAN or might become so, and the hybrid hasn't tested any other charge. The valence-band top is the perfect cell's highest level, moved by r²SCAN's step from its k-point to the true top, and the gap of 0.6 eV is HSE06's by our DFT code. Spin–orbit coupling is left out, and may narrow that gap by up to about 1 eV.", "As the Fermi level rises through the gap, the defect's charge seems to go from +2 to 0. (+2/0) isn't settled: at a charge of +1, not every starting structure settled in the search for a distortion that traps its electron. Whatever that state's energy, the charges +2 and 0 cross 0.58 eV above the valence-band top and 0.06 eV below the conduction-band bottom. The charge of 0 may not be stable at all, since the state at a charge of +1 may lie lower. No negative state was found to be stable in the gap.", "Counting from the valence-band top, the study from r²SCAN+rVV10's energies, in the same gap, has (+2/0) unsettled at 0.42 eV.", "At a charge of +2, its 3 nearest Sb (at first 3.01 Å away) move about 0.25 Å outwards. At a charge of 0, its 3 nearest Sb (at first 3.01 Å away) move by up to 0.2 Å outwards and 0.3 Å inwards.", "No run was made at a negative charge, since the search stops where PBEsol shows no level of the defect's own for more electrons, so such a state isn't ruled out. Not every starting structure settled in the search for a distortion that traps an electron at a charge of +2, so a lower state at a charge of +1 may have been missed.", "The study in r²SCAN has these doubts, which the hybrid hasn't tested. A separate search, for the crystal's doping limits, found this defect lower, with a formation energy at the valence-band top of 2.47 eV at a charge of −2, though perhaps on another site. So a stable charge or a level may be missing or wrong here."]}, "run_times": {"this_property": ["Our DFT code, r²SCAN single point, 2 runs (5 atoms): 9 s (64 k-points) and 10 s (338 k-points) on 4 vCPUs.", "Our DFT code, r²SCAN single point with band energies, 4 runs (5 atoms): from 8 s (144 k-points, bands at 14 k-points) to 15 s (144 k-points, bands at 88 k-points) on 4 vCPUs, summing to 39 s.", "Our DFT code, HSE06 single point with band energies (5 atoms, 100 k-points, bands at 9 k-points): 97 s on 16 vCPUs (AMD EPYC).", "Our DFT code, r²SCAN DFPT permittivity and Born charges with their ground state (5 atoms, 50 k-points): 2.5 min on 4 vCPUs (AMD EPYC).", "Our DFT code, r²SCAN DFPT Γ-point phonons with their ground state (5 atoms, 50 k-points): 6.8 min on 4 vCPUs (Intel Xeon 6975P-C).", "pydefect, finite-size charge corrections, 8 runs: 2 to 3 s each on 4 vCPUs, summing to 18 s.", "Its runs, timed or not, include those on the perfect crystal, and the semilocal search for the defect's structures."]}}